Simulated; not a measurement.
{"formula": "VNi6Ga", "space_group": "P4/mmm", "property": "orbital make-up of the electronic states", "method": {"name": "r²SCAN, with Löwdin's projections of the states", "program": "our DFT code", "known_error": "In our tests on 61 crystals, our DFT code and VASP agreed within 0.05 eV on a centre and 1 point on a share nine times in ten, but another choice of orbitals often changes a share by 10 to 60% of itself, and typically moves a centre by 0.1 eV, or by 0.3 for an early metal's d and 0.7 for a metal's p."}, "notes": ["Our DFT code projects the states on free atoms' orbitals, made orthogonal by Löwdin's method, and our own script averages over energy, so counts and shares are approximate.", "A shell's centre is the mean energy of the middle 80% of its filled states, over all its element's atoms, and its marks are the means around their 10% and 90% points. Its count includes its share of the bonds, so a formally empty shell has one too.", "Energies are from the Fermi level, and states are counted down to −12 eV, or −17 for V 3d, Ga 4s and Ga 4p. A shell may have gaps between its marks, so its centre is a mean and needn't be a level. Weight in a distant band can pull a mark far out, and the centre too.", "Densities of states are of both spins, and are converged to about 5%, except beside narrow peaks and in dips. Those at the Fermi level are averaged over about 0.1 eV, so beside a steep edge they take in its tail.", "The rest of the states lies in shells that aren't named, such as most elements' outer s, or in no orbital, as between the atoms. Most metals' empty p shells aren't projected on, so their neighbours' counts and shares take in part of that weight."], "values": {"filled_shells": {"V 3d": {"electrons_per_atom": 3.9, "centre_eV": -2.93, "lower_mark_eV": -4.8, "upper_mark_eV": -1.0}, "Ni 3d": {"electrons_per_atom": 8.8, "centre_eV": -2.19, "lower_mark_eV": -4.0, "upper_mark_eV": -0.7}, "Ga 4s": {"electrons_per_atom": 1.3, "centre_eV": -7.64, "lower_mark_eV": -10.0, "upper_mark_eV": -2.7}, "Ga 4p": {"electrons_per_atom": 2.6, "centre_eV": -4.43, "lower_mark_eV": -7.4, "upper_mark_eV": -1.8}}, "states_at_the_fermi_level_per_eV_per_atom": 0.19, "mean_states_per_eV_per_atom_in_ranges_from_the_fermi_level": {"−1.5 to 0 eV": 1.57, "−0.3 to 0 eV": 0.63, "0 to 0.3 eV": 0.25, "0 to 1.5 eV": 0.83}, "shares_at_the_fermi_level_percent": {"Ni 3d": 71, "V 3d": 11, "Ga 4p": 9, "Ga 4s": 1, "the rest": 9}, "states_at_the_fermi_level_per_eV_per_atom_of_its_element": {"V 3d": 0.17, "Ni 3d": 0.18, "Ga 4s": 0.012, "Ga 4p": 0.13}}, "structure": {"cell": {"a": 3.525, "c": 7.034}, "sites": [["V", "1a", 0, 0, 0], ["Ni", "1c", 0.5, 0.5, 0], ["Ni", "1d", 0.5, 0.5, 0.5], ["Ni", "4i", 0, 0.5, 0.2436], ["Ga", "1b", 0, 0, 0.5]], "relaxed_in": "r²SCAN", "starting_structure": "a calculated one from the Materials Project"}, "ground_state": {"method": "r²SCAN", "program": "our DFT code", "energy_above_hull_meV_per_atom": 0, "magnetic_order": "none"}, "notes_on_the_results": {"notes": ["Within 1.5 eV of the Fermi level the density of states, per eV and atom and averaged over about 0.1 eV, is highest (2.94) at −1.30 eV. Within 1.5 eV of the Fermi level it is lowest (0.16) at +0.05 eV."]}, "run_times": {"this_property": ["Our DFT code, r²SCAN single point with density of states (8 atoms, 500 k-points, 3,610-point k-mesh for the density of states): 19 s on 16 vCPUs (AMD EPYC)."]}}